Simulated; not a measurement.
{"material": "A free film of rutile (P4₂/mnm) TiO2 with (101) faces, 6 layers of cations thick, in a 2×1 cell, at its crystal's own lattice, with 2 × (O replaced by NH) on each face of the cell", "series": ["A free film of rutile (P4₂/mnm) TiO2 with (101) faces, 6 layers of cations thick, in a 2×1 cell, at its crystal's own lattice, with both faces ended alike. What changes is the ending.", "A free film of a compound in the phase rutile (P4₂/mnm) with (101) faces, 6 layers of cations thick, in a 2×1 cell, at its crystal's own lattice, with 2 × (O replaced by NH) on each face of the cell. What changes is the compound."], "method": "Plane-wave PAW DFT in VASP 6.6.1, with static nuclei and a 600 eV cutoff, on a neutral periodic film of Ti24O44N4H4 with 14 Å of vacuum and a dipole correction. It was cut from the crystal's r²SCAN+rVV10 structure (indexed on a cell of 4.584, 4.584 and 2.951 Å at 90.0°, 90.0° and 90.0°), with a face of 9.168 × 5.451 Å at 90.0°. Energies are on a 1×2 k-mesh that is shifted off Γ. Levels are on a 2×2 one with Γ, which can miss a band's edge, and so are HSE06's energies, as differences from r²SCAN+rVV10's. One-shot HSE06 is HSE06's energy and levels on r²SCAN+rVV10's orbitals, without self-consistency. There is no vibrational energy, substrate or electrode. The learned potential PET-MAD, with an electrostatic term of ours, relaxed 733 arrangements of a face on 1 cut of the crystal, with the inside held, and then 48 whole films. It also relaxed 3 starts made from the forms that like films take at another thickness or strain, in a smaller cell or in a like compound. With steps from PET-MAD, r²SCAN+rVV10 relaxed 6 structures, and this is the lowest that keeps the phase. The others ended +0.02, +0.05, +2.08, +2.09 and +2.34 eV from it. No larger cell was searched, and no other phase unless this film or a like one fell into it. Its cations were cut only as they can be in the face's smallest cell. Every atom was free, with no symmetry. The other functionals' values are single points on that structure and on its crystal's. By our own marks, a film keeps its phase if at most a twentieth of its middle layers' bonds break, as few are new, and as vectors they lie within 0.35 Å of the crystal's on average. A bond that moves by over 1.2 Å counts as broken.", "known_errors": ["We have no measured energy for this sort of ending.", "The crystals' ionisation energies in HSE06, one-shot or self-consistent, against 9 from photoemission on oxides and GaN: 7% off on average (our mark is 10%), and 3 are too large in size; the changes between them are 71% off (mark 50%), and 24 of 27 go the right way. This missed our marks.", "A search with twice the effort, from another seed, found a lower form, by over 0.02 J/m², in 3 of 34 films with an ending or moved ions that keep their phase. The largest gain was 0.09 J/m², or 8% of their mean surface energy.", "The records give the forms so found, but a film with no such start may have missed as much.", "With hydrogen on the faces, the levels depend on which of several nearly tied arrangements is lowest. In 33 of our first 94 watered films with several forms, those within 0.1 eV of each other differed by over 0.5 eV in the vacuum's step, and by up to 1.9 eV, or 30% of an ionisation energy.", "In PBEsol, Quantum ESPRESSO's energies for each area differ from VASP's by 1.1% on average, in 82 of our bare films.", "On average over the 83 of our bare TiO2 films that had both, one-shot HSE06 differs from self-consistent HSE06 by 1.2% in the energy for each area, -0.04 eV (-0.4%) in the ionisation energy and +0.40 eV (+10.1%) in the gap.", "All these functionals put the anatase, brookite and α-PbO₂-type crystals under rutile, but calorimetry has the first two 27 and 7 meV per cation over it (Ranade et al., 2002), so comparisons of TiO2's phases are biased against rutile."], "thickness_at_the_crystal's_density_nm": 1.49, "r²SCAN+rVV10_phase": "Of the 72 bonds that its middle has as cut, it has broken 0, and it has made 0 new. As vectors they lie 0.16 Å from the crystal's. The coordination there is 5.9. So it keeps its phase.", "energies": {"about": "The film's energy over that of its crystal and the gases, for the area of its two faces, so it's their mean. The cell takes up 4 NH3 and gives off 4 H2O, as free molecules at 0 K.", "surface_energy_J_per_m2": {"r²SCAN+rVV10": 1.777, "r²SCAN": 1.559, "PBEsol": 1.361, "LDA": 1.574, "one-shot HSE06": 1.339, "spread_as_percent_of_the_main_value": 25}, "the_compound's_usual_phase": "rutile (P4₂/mnm)", "the_film's_energy_over_that_phase's_crystal_and_the_gases_meV_per_cation": {"r²SCAN+rVV10": 461.9, "r²SCAN": 405.2, "PBEsol": 353.9, "LDA": 409.0, "one-shot HSE06": 348.0}, "coverage": "4.00 × (O replaced by NH) per nm²", "energy_of_the_change_from_the_bare_film_eV": {"for": "each (O replaced by NH)", "r²SCAN+rVV10": 0.49, "r²SCAN": 0.499, "PBEsol": 0.363, "LDA": 0.327, "one-shot HSE06": 0.366, "methods_agree_on_the_sign": "yes"}}, "r²SCAN+rVV10_stress": {"about": "The film's stress beyond its crystal's, as the mean of its two faces. It's positive where a face would shrink, and x is along the cell's first axis.", "surface_stress_N_per_m": {"xx": -3.38, "yy": 0.42, "xy": -0.19}}, "levels_eV": {"the_top's_vacuum_over_the_bottom's": {"r²SCAN+rVV10": 0.01, "r²SCAN": 0.01, "PBEsol": 0.01, "LDA": 0.01}, "about_the_edges": "Against the vacuum beside each face. The film's own edges are its last filled and first empty levels, wherever in the film they lie. The crystal's edges are those of the bulk, placed by the mean potential at the middle layers' cations, so they leave out surface states and confinement.", "the_film's_own_edges": {"r²SCAN+rVV10": {"top": {"ionisation_energy": 6.48, "electron_affinity": 4.19}, "bottom": {"ionisation_energy": 6.47, "electron_affinity": 4.19}, "gap": 2.29}, "one-shot HSE06": {"top": {"ionisation_energy": 6.98, "electron_affinity": 3.28}, "bottom": {"ionisation_energy": 6.98, "electron_affinity": 3.27}, "gap": 3.7}}, "the_crystal's_edges": {"r²SCAN+rVV10": {"top": {"ionisation_energy": 6.6, "electron_affinity": 4.39}, "bottom": {"ionisation_energy": 6.59, "electron_affinity": 4.39}, "gap": 2.2}, "one-shot HSE06": {"top": {"ionisation_energy": 7.28, "electron_affinity": 3.48}, "bottom": {"ionisation_energy": 7.28, "electron_affinity": 3.47}, "gap": 3.81}}, "change_in_the_crystal's_ionisation_energy_from_the_bare_film_as_the_faces'_mean": {"r²SCAN+rVV10": -0.3, "one-shot HSE06": -0.3, "methods_agree_on_the_sign": "yes"}}, "r²SCAN+rVV10_structure": {"about": "Coordinations are Hoppe's effective ones, with their weighted bond lengths. An anion's charge is Bader's, with its hydrogens'. A face's anions are those down to 1.2 Å under its outer layer of cations.", "space_group_within_0.05_A": "P-1", "its_cut_leaves_two_like_faces": true, "the_crystal": {"coordination": 6.0, "bond_A": 1.954, "bader_charge_e": 2.37, "anions": ["8 O on 3 cations at 1.95 Å, -1.18 e"]}, "layers_of_cations_from_the_top": {"coordination": [4.6, 5.4, 5.9, 5.9, 5.4, 4.6], "bond_A": [1.909, 1.926, 1.947, 1.947, 1.926, 1.908], "bader_charge_e": [2.24, 2.33, 2.36, 2.36, 2.33, 2.24]}, "spacings_between_them_A": [2.376, 2.484, 2.472, 2.483, 2.376], "their_changes_from_the_crystal's_percent": [-4.2, 0.1, -0.4, 0.1, -4.2], "each_face's_anions_and_any_foreign_ones_inside": {"top": ["2 NH on 2 cations at 1.91 Å, -0.92 e", "2 O on 2 cations at 1.83 Å, -1.07 e", "4 O on 3 cations at 1.96 Å, -1.19 e"], "bottom": ["2 NH on 2 cations at 1.91 Å, -0.92 e", "2 O on 2 cations at 1.83 Å, -1.07 e", "4 O on 3 cations at 1.96 Å, -1.19 e"]}, "cell_A": [[9.168, 0.0, 0.0], [0.0, 5.451, 0.0], [0.0, 0.0, 31.2]], "fractional_positions": {"H": "0.4796 0.2447 0.7756; 0.2668 0.7449 0.7753; 0.2329 0.6479 0.2247; 0.0202 0.1479 0.2244", "N": "0.4331 0.1921 0.7475; 0.3141 0.6922 0.7474; 0.1856 0.7005 0.2526; 0.0666 0.2005 0.2525", "O": "0.1112 0.2683 0.7226; 0.6364 0.7684 0.7225; 0.3467 0.1032 0.6733; 0.4018 0.6029 0.6732; 0.9184 0.5775 0.6732; 0.8296 0.0765 0.6731; 0.0906 0.9631 0.6431; 0.6577 0.4611 0.6428; 0.1496 0.4206 0.6406; 0.5987 0.9191 0.6403; 0.9049 0.3366 0.5975; 0.8432 0.8360 0.5973; 0.3405 0.8469 0.5948; 0.4084 0.3456 0.5946; 0.0949 0.6344 0.5634; 0.6542 0.1341 0.5631; 0.1549 0.1343 0.5627; 0.5937 0.6327 0.5625; 0.9027 0.0541 0.5172; 0.8448 0.5542 0.5164; 0.3462 0.5571 0.5161; 0.4054 0.0580 0.5151; 0.0942 0.3345 0.4848; 0.1534 0.8354 0.4839; 0.6548 0.8384 0.4836; 0.5969 0.3384 0.4828; 0.9060 0.7599 0.4375; 0.3448 0.2582 0.4373; 0.8455 0.2584 0.4369; 0.4048 0.7581 0.4366; 0.0912 0.0469 0.4054; 0.1592 0.5456 0.4052; 0.6565 0.5566 0.4027; 0.5947 0.0560 0.4024; 0.9010 0.4734 0.3597; 0.3500 0.9719 0.3594; 0.8419 0.9314 0.3571; 0.4091 0.4294 0.3569; 0.6701 0.3160 0.3269; 0.5813 0.8149 0.3268; 0.0978 0.7898 0.3268; 0.1530 0.2895 0.3267; 0.8633 0.6242 0.2774; 0.3886 0.1243 0.2773", "Ti": "0.4427 0.8948 0.7153; 0.3049 0.3944 0.7152; 0.0079 0.2544 0.6755; 0.7396 0.7532 0.6754; 0.2654 0.1452 0.6200; 0.4821 0.6416 0.6199; 0.0163 0.6869 0.6185; 0.7315 0.1831 0.6184; 0.9964 0.3444 0.5428; 0.7491 0.8277 0.5421; 0.2500 0.8657 0.5370; 0.5061 0.3496 0.5365; 0.9936 0.0428 0.4634; 0.2497 0.5267 0.4630; 0.7506 0.5646 0.4579; 0.5034 0.0479 0.4572; 0.7682 0.2094 0.3816; 0.4834 0.7056 0.3815; 0.0176 0.7510 0.3801; 0.2343 0.2472 0.3800; 0.7601 0.6393 0.3245; 0.4918 0.1381 0.3245; 0.1949 0.9982 0.2848; 0.0570 0.4978 0.2847"}}, "run_times": ["a crystal's r²SCAN+rVV10 relaxation in VASP, with steps from PET-MAD, 2 runs (6 atoms): 218 to 370 s each on 8 vCPUs (AMD EPYC, Intel Xeon).", "a search of the faces with the learned potential PET-MAD, 5 runs (36 to 76 atoms): 163 to 382 s each on 16 vCPUs (AMD EPYC, Intel Xeon).", "a film's r²SCAN+rVV10 relaxation in VASP, with steps from PET-MAD, 9 runs (36 to 76 atoms): 621 to 2,307 s each on 16 vCPUs (AMD EPYC).", "relaxations with the learned potential PET-MAD, 3 runs (36 to 76 atoms): 23 to 61 s each on 8 vCPUs (AMD EPYC, Intel Xeon).", "a film's single points in VASP, in r²SCAN+rVV10, r²SCAN, PBEsol and the LDA, with Bader's charges by critic2, 2 runs (36 to 76 atoms): 928 to 2,471 s each on 16 vCPUs (AMD EPYC).", "a film's one-shot HSE06 single point in VASP, after one in r²SCAN+rVV10 (76 atoms): 1,578 s on 32 vCPUs (AMD EPYC).", "a crystal's single points in VASP, in r²SCAN+rVV10, r²SCAN, PBEsol and the LDA, with Bader's charges by critic2, 3 runs (6 to 12 atoms): 161 to 269 s each on 8 vCPUs (AMD EPYC).", "a crystal's one-shot HSE06 single point in VASP, after one in r²SCAN+rVV10, 3 runs (6 to 12 atoms): 209 to 368 s each on 8 vCPUs (AMD EPYC).", "a film's one-shot HSE06 single point in VASP, after one in r²SCAN+rVV10 (36 atoms): 725 s on 16 vCPUs (AMD EPYC).", "a film's HSE06 single point in VASP, after one in r²SCAN+rVV10 (36 atoms): 5,758 s on 32 vCPUs (Intel Xeon).", "a crystal's HSE06 single point in VASP, after one in r²SCAN+rVV10 (6 atoms): 2,402 s on 16 vCPUs (AMD EPYC).", "a crystal's r²SCAN+rVV10 relaxation in VASP, with steps from PET-MAD, 2 runs (12 to 24 atoms): 394 to 976 s each on 16 vCPUs (AMD EPYC, Intel Xeon).", "a molecule's r²SCAN+rVV10 relaxation in VASP, and its single points in the other functionals, 2 runs (3 to 4 atoms): 344 to 457 s each on 16 vCPUs (AMD EPYC, Intel Xeon)."]}